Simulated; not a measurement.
{"formula": "Sr4V2O4(Se2O5)(SeO3)4", "space_group": "Fdd2", "property": "the gap in a hybrid made for molecules, with unscreened exchange at long range", "method": {"name": "a long-range corrected hybrid, starting from the crystal as relaxed in r²SCAN", "program": "dft", "settings": {"hybrid": "CAM-B3LYP"}, "run_in": "CAM-B3LYP", "as_run": ["The DFT code calculated the crystal as relaxed in r²SCAN, with no atom moved, in CAM-B3LYP, which has 19% exact exchange at short range and 65% at long range, with parameters fitted to molecules."], "in_general": "CAM-B3LYP (Yanai et al., 2004) and LC-ωPBE (Vydrov and Scuseria, 2006) lack a crystal's screening. Spin–orbit coupling and zero-point motion are left out. Allowing for those, in our tests CAM-B3LYP's gaps were 1 to 3 eV too wide in semiconductors and main-group oxides, and LC-ωPBE's 4 to 5, reaching 5 and 7 with partly filled d shells. CAM-B3LYP was within about 1 eV in alkali halides and alkaline-earth fluorides. The DFT code gives the levels and the moments. Our own scripts find the band edges, taking levels between the k-mesh's points from a like hybrid of shorter range."}, "notes": ["The DFT code calculated the crystal as relaxed in r²SCAN, with no atom moved, in CAM-B3LYP, which has 19% exact exchange at short range and 65% at long range, with parameters fitted to molecules."], "values": {"band_gap_by_CAM-B3LYP_in_eV": 7.3}, "structure": {"cell": {"a": 12.15, "b": 25.342, "c": 12.896}, "sites": [["Sr", "16b", 0.1076, 0.2142, 0], ["Sr", "16b", 0.1209, 0.3775, 0.9769], ["V", "16b", 0.1072, 0.1303, 0.2554], ["Se", "16b", 0.0992, 0.0617, 0.9579], ["Se", "16b", 0.1082, 0.4497, 0.7235], ["Se", "16b", 0.1233, 0.0235, 0.507], ["O", "8a", 0, 0, 0.44], ["O", "16b", 0.0156, 0.4236, 0.5312], ["O", "16b", 0.0339, 0.4056, 0.7978], ["O", "16b", 0.0388, 0.2131, 0.5551], ["O", "16b", 0.0474, 0.0524, 0.8367], ["O", "16b", 0.0585, 0.165, 0.1596], ["O", "16b", 0.0696, 0.0504, 0.6146], ["O", "16b", 0.0703, 0.1546, 0.3978], ["O", "16b", 0.0768, 0.2166, 0.802], ["O", "16b", 0.0808, 0.3279, 0.46], ["O", "16b", 0.0871, 0.3706, 0.1891]], "relaxed_in": "r²SCAN", "starting_structure": "a measured one from the Crystallography Open Database"}, "notes_on_the_results": {"notes": ["Band gap (CAM-B3LYP): 7.30 eV, direct, at Γ. The conduction bands are as low at the zone-boundary point k = (1, 0, 0), to within 0.01 eV. r²SCAN's own gap is 3.00 eV, and direct. Here k is in the reciprocal axes of the conventional cell."]}, "run_times": {"this_calculation": ["CAM-B3LYP single point (66 atoms, 9 k-points): 4.3 min on 32 vCPUs (AMD EPYC).", "The DFT code, double-range-separated hybrid single point with band energies (66 atoms, 9 k-points, bands at 4 k-points): 6.2 min on 32 vCPUs (AMD EPYC).", "Together these used 5.6 vCPU-hours."]}}